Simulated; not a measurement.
{"formula": "Ba2CaPt4Ga3", "space_group": "P-4m2", "property": "optical response and colour of a metal", "method": {"name": "r²SCAN", "program": "dft", "known_error": "In our tests on 21 metals, its reflectance near 633 nm missed the measured one by 4 percentage points in the median, but by 19 to 28 in copper, TiN and AuAl₂, and in an earlier test by 38 in VN."}, "notes": ["The spectrum is that of independent particles, without local fields or spin–orbit coupling. The free electrons' damping isn't calculated, but taken as 0.1 eV. The transitions between bands are smeared by 0.1 eV, and their lifetimes, which would smooth peaks and dips, are left out.", "A reflectance is a flat surface's at normal incidence, and the colour is that of its mirror reflection in daylight. They and ε are means over polarisations. The film is free-standing and has that mean ε, and the sunlight is AM1.5G. The sphere is far smaller than the wavelength, and a value for a range is a mean over photon energy. The dip is the lowest clear local minimum from 390 to 750 nm, and its place is only rough.", "The lowest plasmon is taken as the first energy at which ε₁ rises through zero with an ε₂ under 2, or under 5 if that zero is sharp. The strongest peak of energy loss can lie far higher. Over 8 eV ε₁ often grazes zero, so the plasmon can be many eV wide, and another zero could have counted. Its energy hasn't been tested against measurement."], "values": {"unscreened_plasma_energy_of_free_electrons_eV": 3.86, "least_unscreened_plasma_energy_over_polarisations_eV": 3.15, "polarisation_of_plasmon_and_onset": "across c", "lowest_plasmon_eV": 11.97, "interband_onset_eV": null, "reflectance_percent": {"450 nm": 37, "550 nm": 49, "633 nm": 54, "650 nm": 54}, "permittivity_at_633_nm": {"ε1": -3.9, "ε2": 13}, "dip_in_reflectance": {"wavelength_nm": 420, "reflectance_percent": 37}, "interband_ε2": {"0.5 eV": 69, "0.75 eV": 48, "1 eV": 20, "1.25 eV": 19, "1.5 eV": 18, "2 eV": 12, "3 eV": 9.0, "5 eV": 5.9}, "plasmonic_quality_−ε1/ε2_at_633_nm": 0.3, "colour_CIELAB": {"L*": 75, "a*": 2, "b*": 12, "C*": 12}, "sunlight_absorbed_by_an_opaque_piece_percent": 44, "daylight_through_a_10_nm_film_percent": 41, "width_of_hyperbolic_range_eV": 0.0, "absorption_of_a_small_sphere_in_water_um2_per_um3": {"400 to 700 nm": 23, "700 to 1350 nm": 8.2}, "mean_interband_ε2_from_800_to_2500_nm": 32}, "structure": {"cell": {"a": 4.497, "c": 11.05}, "sites": [["Ba", "2g", 0, 0.5, 0.2654], ["Ca", "1a", 0, 0, 0], ["Pt", "1c", 0.5, 0.5, 0.5], ["Pt", "1d", 0, 0, 0.5], ["Pt", "2g", 0, 0.5, 0.8473], ["Ga", "1b", 0.5, 0.5, 0], ["Ga", "2g", 0, 0.5, 0.6092]], "relaxed_in": "r²SCAN", "starting_structure": "a calculated one from the Alexandria database"}, "ground_state": {"method": "r²SCAN", "program": "dft", "energy_above_hull_meV_per_atom": 87, "magnetic_order": "none"}, "notes_on_the_results": {"notes": ["The free electrons' plasma energy is 3.86 eV (4.2 across c and 3.1 along c). The plasmon is given for light polarised across c, where the crystal conducts best. That polarisation's ε₁ first rises through zero at 1.71 eV, but with an ε₂ of 11 that is too damped to count as a plasmon. The lowest zero that is sharp, or has little loss, is the plasmon at 11.97 eV. By axis, the lowest plasmons are: none under 8 eV (a zero at 1.71 eV is too damped) across c and 6.61 eV (a zero at 0.36 eV is too damped) along c.", "Up to 8 eV, the mean ε₂ of the transitions between bands has a local peak of 10 at 3.3 eV. For light polarised across c, the ε₂ of the transitions between bands is already over 1 at 0.3 eV, the lowest energy that is looked at, so no onset is given. A clear window, in which it stays under 1 just above the plasmon, is looked for only where the plasmon lies under 5 eV.", "At 633 nm, by axis, ε is −1.0 + 13i across c and −9.5 + 11i along c. Depending on the polarisation, it reflects 49% across c and 66% along c, a contrast of 17 points.", "Between 0.5 and 5 eV, a small sphere of it in water absorbs with its most prominent peak at 2.44 eV, where its cross-section for each volume is 30 μm² per μm³ and ε is −3.1 + 5.9i for the polarisation that absorbs most. By 5 eV that cross-section has risen further, to 83. The sphere's plasmon needs ε₁ near −3.5 and a small ε₂.", "From 7.51 eV to 8 eV, the highest that is looked at, ε₁ is negative for one polarisation and positive for another, and that is the widest of several such stretches. But to count as hyperbolic it has to be larger in size than ε₂ in both, and no such range is 0.05 eV wide. Within that stretch it comes nearest at 7.53 eV, where ε is 0.12 + 4.2i across c and −0.11 + 4.2i along c."]}, "run_times": {"this_property": ["r²SCAN single point with independent-particle optics (10 atoms, 256 k-points, 128-point k-mesh for the optics, 173 bands, k·p interpolation between the k-points): 1.9 min on 4 vCPUs (AMD EPYC)."]}}